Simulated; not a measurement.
{"formula": "La2Ag3Al4Sn", "space_group": "P-4m2", "property": "electric field gradients and quadrupole couplings", "method": {"name": "r²SCAN", "program": "dft", "known_error": "In our tests on 74 crystals, 83 quadrupole couplings of various elements lay typically 10% from the measured ones, and within 25% four times in five, though small ones can be far off."}, "notes": ["The gradients are for atoms at rest. Vzz is the tensor's principal value of largest size. A coupling is the size of eQVzz/h, for the isotope's tabulated quadrupole moment Q (Stone, IAEA, INDC(NDS)-0833, 2021). A site's number counts its element's sites in the structure's order.", "Spin–orbit coupling is left out, which can move the gradients at and beside Sn. In our tests it moved some heavy elements' by next to nothing, and Bi's in Bi₂Se₃ by over half."], "caution": "Some of these results are doubtful; see the notes after them.", "values": {"sites": {"La": {"Vzz_1e21_V_per_m2": 7.22, "asymmetry": 0.72, "isotope": "139La", "quadrupole_coupling_size_MHz": 36.0, "highest_NQR_line_MHz": 7.28}, "Ag1": {"Vzz_1e21_V_per_m2": -8.62, "asymmetry": 0.0}, "Ag2": {"Vzz_1e21_V_per_m2": 1.74, "asymmetry": 0.15}, "Al1": {"Vzz_1e21_V_per_m2": -1.39, "asymmetry": 0.0, "Vzz_axis": "along c", "isotope": "27Al", "quadrupole_coupling_size_MHz": 4.91, "highest_NQR_line_MHz": 1.47}, "Al2": {"Vzz_1e21_V_per_m2": -1.33, "asymmetry": 0.0, "Vzz_axis": "along c", "isotope": "27Al", "quadrupole_coupling_size_MHz": 4.72, "highest_NQR_line_MHz": 1.42}, "Al3": {"Vzz_1e21_V_per_m2": 1.09, "asymmetry": 0.04, "Vzz_axis": "at right angles to c", "isotope": "27Al", "quadrupole_coupling_size_MHz": 3.85, "highest_NQR_line_MHz": 1.16}, "Sn": {"Vzz_1e21_V_per_m2": -10.6, "asymmetry": 0.0}}}, "structure": {"cell": {"a": 4.453, "c": 11.025}, "sites": [["La", "2g", 0, 0.5, 0.2576], ["Ag", "1a", 0, 0, 0], ["Ag", "2g", 0, 0.5, 0.6252], ["Al", "1c", 0.5, 0.5, 0.5], ["Al", "1d", 0, 0, 0.5], ["Al", "2g", 0, 0.5, 0.8528], ["Sn", "1b", 0.5, 0.5, 0]], "relaxed_in": "r²SCAN", "starting_structure": "a calculated one from the Alexandria database"}, "ground_state": {"method": "r²SCAN", "program": "dft", "energy_above_hull_meV_per_atom": 54, "magnetic_order": "none"}, "notes_on_the_results": {"notes": ["By Löwdin's projections, Al1's p orbital along the axis of Vzz holds 0.92 electrons, and the two across it 0.78 each on average; Al2's p orbital along the axis of Vzz holds 0.90 electrons, and the two across it 0.77 each on average; Al3's p orbital along the axis of Vzz holds 0.69 electrons, and the two across it 0.85 each on average. These counts move charge from anions to cations, so they compare only between sites with like neighbours, and to about 0.03 electron. In our tests an imbalance of under 0.2 electron followed the gradient poorly.", "At La, Ag1, Ag2 and Sn, a coarser mesh of k-points may change the gradient by up to a quarter, or by 0.04 × 10²¹ V/m² where it is small."]}, "run_times": {"this_property": ["r²SCAN single point with electric field gradients (10 atoms, 1,800 k-points): 25 s on 16 vCPUs (AMD EPYC).", "r²SCAN single point with electric field gradients (10 atoms, 784 k-points): 42 s on 4 vCPUs (AMD EPYC).", "r²SCAN single point (10 atoms, 384 k-points): 35 s on 4 vCPUs (AMD EPYC).", "Together these used 12 vCPU-minutes."]}}